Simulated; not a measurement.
{"formula": "Ca2In8Ga", "space_group": "P4/mmm", "property": "electric field gradients and quadrupole couplings", "method": {"name": "r²SCAN", "program": "dft", "known_error": "In our tests on 74 crystals, 83 quadrupole couplings of various elements lay typically 10% from the measured ones, and within 25% four times in five, though small ones can be far off."}, "notes": ["Spin–orbit coupling is left out, which can move the gradients at and beside In. In our tests it moved some heavy elements' by next to nothing, and Bi's in Bi₂Se₃ by over half."], "caution": "Some of these results are doubtful; see the notes after them.", "structure": {"cell": {"a": 4.819, "c": 12.233}, "sites": [["Ca", "2g", 0, 0, 0.3135], ["In", "2e", 0, 0.5, 0.5], ["In", "2h", 0.5, 0.5, 0.3087], ["In", "4i", 0, 0.5, 0.1305], ["Ga", "1a", 0, 0, 0]], "relaxed_in": "r²SCAN", "starting_structure": "a calculated one from the Alexandria database"}, "values": {"sites": null}, "ground_state": {"method": "r²SCAN", "program": "dft", "energy_above_hull_meV_per_atom": 53, "magnetic_order": "none"}, "notes_on_the_results": {"notes": ["The gradients are for atoms at rest. Vzz is the tensor's principal value of largest size, in 10²¹ V/m², and η its asymmetry. C_Q is the size of eQVzz/h, for ⁶⁹Ga, which has spin 3/2 and Q = +171 mb (Stone, IAEA, INDC(NDS)-0833, 2021). A site's number counts its element's sites in the structure's order. None is given as a value, since a gradient at Ga didn't settle.", "The gradient at Ga didn't settle, since its Vzz of about +0.02 changes by 0.17 on a coarser mesh of k-points.", "Vzz at other sites: Ca +0.25, In1 +8.14, In2 +7.56, In3 +6.50.", "At another element's site that isn't called unsure, a coarser mesh of k-points may change the gradient by up to a quarter, or by 0.04 × 10²¹ V/m² where it is small."]}, "run_times": {"this_property": ["r²SCAN single point with electric field gradients (11 atoms, 726 k-points): 13 s on 16 vCPUs (AMD EPYC).", "r²SCAN single point with electric field gradients (11 atoms, 300 k-points): 16 s on 4 vCPUs (AMD EPYC).", "Together these used 4.5 vCPU-minutes."]}}